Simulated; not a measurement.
{"material": "amorphous Al₀.₆Hf₀.₄O₁.₇ on GaP", "family": "amorphous insulators on silicon, germanium and other cubic channels", "design": {"channel": "GaP", "host": "Al", "guest": "Hf", "share": 0.4, "nitrogen": 0}, "what": "one periodic stack of amorphous Al₀.₆Hf₀.₄O₁.₇ and GaP(001), with two interfaces", "formula": "Al30Ga48Hf20O97P40", "method": "A stack is periodic, with two abrupt interfaces on GaP(001), and has no native oxide, interlayer, hydrogen or fixed charge. Both of the channel's faces end in Ga. The insulator has just enough extra anions to take the electrons of the faces' cut bonds. The insulator was melted and quenched between the faces by the learned potential PET-MAD, with every mass set to 25 u, under restraints that keep the channel whole, its back bonds free of anions, the anions apart and the film unpolarised. Then r²SCAN relaxed it for up to about eight steps at one k-point, with the channel's inner planes held, and lined up the two sides by the potentials at their atoms. The insulator's edges are medians over 6 cells of the glass alone, which PET-MAD quenched and r²SCAN relaxed. They are from PBE0 with 1/ε∞ of exact exchange, in one snapshot of PET-MAD's zero-point and 300 K vibrations. The channel's edges are HSE06's at r²SCAN's lattice, with the valence edge raised as spin–orbit coupling raises r²SCAN's. The code is our DFT code, but for the channel's lattice and spin–orbit shift and the glass's ε∞, which are VASP's.", "check_against_measurements": {"summary": "This method failed its check, against internal photoemission from one group on 12 channels and photoemission from seven groups on silicon. Between channels, a change in the insulator's conduction edge over the channel's valence edge was 0.68 eV off (root mean square), where 0.5 was allowed and predicting no change gives 0.70. A change of insulator was 0.69 eV off for electrons, against 0.64, and 0.87 for holes, against 0.92. Without silica, both were about twice as far off as predicting no change. Against internal photoemission, the conduction edges of insulators other than silica lay 0.5 eV too low on silicon, on average, and 0.5 eV too high on germanium. Barriers for holes were 0.7 eV too high on average, and Al₂O₃'s and HfO₂'s on silicon 0.9 to 2.3 eV too high. Nine of the alloy channels weren't compared, SiGe among them. The channel's gap, which the barrier for electrons subtracts, is unchecked, as are the density, the permittivity and the bonds.", "properties": {}}, "caveats": ["The potential feels no long-range field, and it sets where the ions near the interface end up, and so the interface's dipole. Melting eight pairs again in r²SCAN moved their mean barriers by up to 0.7 eV, and the standard errors leave that out.", "A stack has a gap if r²SCAN gives it over 0.3 eV at its one k-point. The others are averaged in, and the mean is unsound if they are the majority.", "By our own rule, a cell is partly crystallised if its cations' strongest Bragg peak is over half a perfect crystal's. Glassy ones have 0.15 to 0.4 of it, and some lie between.", "The hybrid's gaps of these glasses can miss those of real films by about 2 eV either way. Silica's is 9.9 eV against a measured 8.9 (Afanas'ev and Stesmans, 2000)."], "against_photoemission": "This very pair wasn't compared. In the check's Al₂O₃ on GaP, the insulator's conduction edge over the channel's valence edge is 0.21 eV below one group's measured value, and the barrier for holes is 1.27 eV above what follows from that group's gap of the insulator. This design may miss by another amount.", "this_stack": {"electron_barrier_ev": 2.306, "hole_barrier_ev": 2.266, "r2scan_gap_at_one_k_point_ev": 1.985}, "mean_of_all_stacks": {"electron_barrier_ev": 1.929, "hole_barrier_ev": 2.645, "percent_with_a_gap": 100.0}, "partly_crystallised": false, "strongest_bragg_peak_of_the_cations": 0.244, "mean_atom_of_the_channel_faces": {"bonds_to_insulator_anions": 1.938, "bonds_to_insulator_cations": 0.188, "bonds_along_the_face": 0.0, "share_with_under_four_bonds": 0.125}, "largest_force_left_ev_angstrom": 0.113, "quench_ps": 13.8, "structure_from_learned_potential": {"lattice_angstrom": [[10.9, 0.0, 0.0], [0.0, 10.9, 0.0], [0.0, 0.0, 31.621]], "sites_fractional": [["Ga", 0.0194, 0.014, 0.4291], ["Ga", 0.2395, 0.2393, 0.4355], ["Ga", 0.9446, 0.473, 0.4337], ["Ga", 0.2812, 0.7745, 0.4205], ["Ga", 0.5064, 0.0237, 0.4492], ["Ga", 0.7283, 0.2376, 0.4294], ["Ga", 0.504, 0.5135, 0.4319], ["Ga", 0.7224, 0.7169, 0.42], ["P", 0.1186, 0.3814, 0.3965], ["P", 0.3793, 0.1266, 0.3934], ["P", 0.1316, 0.8822, 0.3845], ["P", 0.3855, 0.6264, 0.3838], ["P", 0.6139, 0.3747, 0.3874], ["P", 0.8769, 0.1281, 0.3894], ["P", 0.6223, 0.8858, 0.3934], ["P", 0.8756, 0.6191, 0.384], ["Ga", 0.0016, 0.2528, 0.3468], ["Ga", 0.2576, 0.008, 0.345], ["Ga", 0.0045, 0.7538, 0.344], ["Ga", 0.248, 0.4996, 0.3464], ["Ga", 0.4944, 0.2473, 0.3457], ["Ga", 0.7531, 0.9988, 0.3469], ["Ga", 0.5085, 0.7588, 0.3443], ["Ga", 0.7429, 0.4938, 0.3434], ["P", 0.125, 0.125, 0.3016], ["P", 0.375, 0.375, 0.3016], ["P", 0.125, 0.625, 0.3016], ["P", 0.375, 0.875, 0.3016], ["P", 0.625, 0.125, 0.3016], ["P", 0.875, 0.375, 0.3016], ["P", 0.625, 0.625, 0.3016], ["P", 0.875, 0.875, 0.3016], ["Ga", 0.0, 0.0, 0.2585], ["Ga", 0.25, 0.25, 0.2585], ["Ga", 0.0, 0.5, 0.2585], ["Ga", 0.25, 0.75, 0.2585], ["Ga", 0.5, 0.0, 0.2585], ["Ga", 0.75, 0.25, 0.2585], ["Ga", 0.5, 0.5, 0.2585], ["Ga", 0.75, 0.75, 0.2585], ["P", 0.125, 0.375, 0.2154], ["P", 0.375, 0.125, 0.2154], ["P", 0.125, 0.875, 0.2154], ["P", 0.375, 0.625, 0.2154], ["P", 0.625, 0.375, 0.2154], ["P", 0.875, 0.125, 0.2154], ["P", 0.625, 0.875, 0.2154], ["P", 0.875, 0.625, 0.2154], ["Ga", 0.0, 0.25, 0.1724], ["Ga", 0.25, 0.0, 0.1724], ["Ga", 0.0, 0.75, 0.1724], ["Ga", 0.25, 0.5, 0.1724], ["Ga", 0.5, 0.25, 0.1724], ["Ga", 0.75, 0.0, 0.1724], ["Ga", 0.5, 0.75, 0.1724], ["Ga", 0.75, 0.5, 0.1724], ["P", 0.125, 0.125, 0.1293], ["P", 0.375, 0.375, 0.1293], ["P", 0.125, 0.625, 0.1293], ["P", 0.375, 0.875, 0.1293], ["P", 0.625, 0.125, 0.1293], ["P", 0.875, 0.375, 0.1293], ["P", 0.625, 0.625, 0.1293], ["P", 0.875, 0.875, 0.1293], ["Ga", 0.9923, 0.0054, 0.0851], ["Ga", 0.2477, 0.2552, 0.0857], ["Ga", 0.0104, 0.4941, 0.0857], ["Ga", 0.2478, 0.7492, 0.0848], ["Ga", 0.5029, 0.9943, 0.0867], ["Ga", 0.7505, 0.2515, 0.0857], ["Ga", 0.497, 0.5023, 0.0884], ["Ga", 0.7475, 0.7559, 0.0873], ["P", 0.1423, 0.387, 0.0375], ["P", 0.3743, 0.12, 0.0473], ["P", 0.1146, 0.8712, 0.0413], ["P", 0.3927, 0.6346, 0.0404], ["P", 0.6127, 0.3743, 0.0466], ["P", 0.8776, 0.1383, 0.0399], ["P", 0.632, 0.883, 0.0394], ["P", 0.8756, 0.6231, 0.0498], ["Ga", 0.018, 0.2565, 0.9957], ["Ga", 0.2295, 0.0218, 0.007], ["Ga", 0.9575, 0.7671, 0.0054], ["Ga", 0.3258, 0.4786, 0.9967], ["Ga", 0.5011, 0.2367, 0.004], ["Ga", 0.7297, 0.0387, 0.9977], ["Ga", 0.542, 0.7327, 0.9959], ["Ga", 0.7431, 0.5029, 0.0106], ["O", 0.9575, 0.0122, 0.7262], ["O", 0.1678, 0.8961, 0.6211], ["Al", 0.8429, 0.6223, 0.7716], ["Al", 0.2786, 0.4645, 0.6846], ["Al", 0.4872, 0.8138, 0.6162], ["O", 0.5981, 0.9833, 0.6075], ["O", 0.2061, 0.2814, 0.6155], ["Al", 0.7214, 0.9286, 0.6401], ["O", 0.7718, 0.0034, 0.9432], ["Al", 0.028, 0.5238, 0.639], ["O", 0.5235, 0.8739, 0.8279], ["O", 0.8664, 0.5451, 0.8332], ["O", 0.7584, 0.0749, 0.6695], ["Al", 0.4366, 0.3503, 0.5135], ["O", 0.5081, 0.0231, 0.9009], ["O", 0.7441, 0.1607, 0.7497], ["O", 0.4, 0.4384, 0.6503], ["O", 0.6682, 0.6266, 0.9756], ["Al", 0.6075, 0.2155, 0.729], ["O", 0.13, 0.1206, 0.6844], ["Al", 0.7686, 0.6733, 0.9299], ["O", 0.8505, 0.7581, 0.8861], ["Al", 0.4466, 0.9956, 0.8481], ["O", 0.5124, 0.2336, 0.5512], ["Al", 0.3904, 0.3764, 0.9218], ["Hf", 0.6753, 0.1318, 0.9056], ["O", 0.5376, 0.7593, 0.75], ["O", 0.0165, 0.3195, 0.9399], ["O", 0.2497, 0.4028, 0.8965], ["O", 0.6122, 0.4568, 0.8285], ["O", 0.8786, 0.9036, 0.6313], ["O", 0.7112, 0.8692, 0.6945], ["Hf", 0.7882, 0.449, 0.7016], ["O", 0.1118, 0.1165, 0.9797], ["O", 0.3964, 0.1227, 0.8202], ["O", 0.0885, 0.6751, 0.635], ["O", 0.7857, 0.4795, 0.5445], ["Al", 0.4003, 0.5821, 0.5794], ["O", 0.418, 0.8741, 0.57], ["Al", 0.4014, 0.9198, 0.9232], ["Hf", 0.6845, 0.3095, 0.5546], ["O", 0.7533, 0.6227, 0.7241], ["O", 0.1924, 0.9432, 0.5088], ["Al", 0.2306, 0.7504, 0.6537], ["O", 0.6422, 0.1684, 0.8397], ["O", 0.3751, 0.3227, 0.9755], ["Al", 0.5534, 0.4121, 0.6526], ["O", 0.6294, 0.1374, 0.4594], ["O", 0.3809, 0.0739, 0.6387], ["Hf", 0.3308, 0.203, 0.7683], ["O", 0.2988, 0.253, 0.4948], ["O", 0.9882, 0.6804, 0.7589], ["Hf", 0.7914, 0.1055, 0.8108], ["Hf", 0.2006, 0.0986, 0.6237], ["Al", 0.9535, 0.1205, 0.5623], ["O", 0.7228, 0.6968, 0.8041], ["O", 0.2613, 0.6241, 0.6977], ["O", 0.9236, 0.2904, 0.6978], ["O", 0.3871, 0.4715, 0.473], ["O", 0.3483, 0.434, 0.5555], ["Al", 0.7367, 0.4899, 0.4878], ["O", 0.4173, 0.5278, 0.9432], ["O", 0.2503, 0.6273, 0.7956], ["O", 0.36, 0.6444, 0.8681], ["O", 0.8162, 0.3698, 0.4565], ["O", 0.1019, 0.6601, 0.8628], ["Al", 0.1386, 0.0433, 0.9273], ["O", 0.0494, 0.4014, 0.8577], ["O", 0.457, 0.8514, 0.6709], ["Al", 0.6249, 0.8234, 0.7908], ["O", 0.3617, 0.6914, 0.6205], ["O", 0.8626, 0.4536, 0.7606], ["Hf", 0.1388, 0.997, 0.7359], ["Al", 0.6963, 0.5833, 0.8426], ["O", 0.1131, 0.4447, 0.6782], ["Al", 0.876, 0.9139, 0.9084], ["Al", 0.943, 0.3998, 0.8109], ["Hf", 0.9321, 0.1175, 0.6739], ["O", 0.8985, 0.2468, 0.8136], ["O", 0.8932, 0.5717, 0.4805], ["O", 0.1696, 0.1577, 0.8925], ["Al", 0.2031, 0.1132, 0.5115], ["O", 0.134, 0.494, 0.5129], ["O", 0.8123, 0.1881, 0.5549], ["Hf", 0.7162, 0.5855, 0.6043], ["O", 0.7702, 0.2826, 0.9094], ["Al", 0.1181, 0.3036, 0.8967], ["Hf", 0.0045, 0.8221, 0.5999], ["Hf", 0.2124, 0.4787, 0.8344], ["Hf", 0.2412, 0.7649, 0.8414], ["O", 0.1807, 0.8586, 0.7863], ["Al", 0.7179, 0.009, 0.7236], ["O", 0.6357, 0.3361, 0.6941], ["O", 0.6348, 0.6353, 0.8928], ["O", 0.8744, 0.674, 0.5837], ["O", 0.3264, 0.0503, 0.7294], ["O", 0.0041, 0.1255, 0.6151], ["Hf", 0.089, 0.3208, 0.7297], ["O", 0.1793, 0.8412, 0.7018], ["O", 0.2787, 0.973, 0.9533], ["O", 0.6467, 0.6003, 0.4558], ["O", 0.8693, 0.513, 0.6496], ["O", 0.3203, 0.9048, 0.8738], ["O", 0.5595, 0.0692, 0.7123], ["Hf", 0.9724, 0.576, 0.5381], ["O", 0.808, 0.0211, 0.8688], ["O", 0.0312, 0.9349, 0.9159], ["Al", 0.0407, 0.8801, 0.5096], ["O", 0.0443, 0.4626, 0.5865], ["O", 0.0918, 0.4272, 0.7819], ["Hf", 0.6082, 0.7227, 0.6967], ["O", 0.4037, 0.8629, 0.4499], ["O", 0.3346, 0.3585, 0.8156], ["O", 0.9782, 0.9624, 0.5526], ["O", 0.078, 0.2022, 0.5366], ["O", 0.6011, 0.394, 0.5022], ["O", 0.6306, 0.5513, 0.6643], ["O", 0.6571, 0.3828, 0.6105], ["O", 0.4997, 0.2956, 0.8946], ["O", 0.9555, 0.904, 0.4653], ["Hf", 0.3454, 0.8423, 0.5109], ["O", 0.2748, 0.3436, 0.724], ["Hf", 0.5174, 0.3084, 0.8313], ["Al", 0.868, 0.3859, 0.9332], ["O", 0.7265, 0.9461, 0.7768], ["O", 0.0536, 0.7415, 0.5382], ["Al", 0.473, 0.6443, 0.9078], ["O", 0.5055, 0.274, 0.7651], ["O", 0.6108, 0.1462, 0.9734], ["O", 0.8578, 0.7867, 0.962], ["O", 0.5583, 0.5869, 0.5755], ["O", 0.144, 0.1721, 0.7666], ["Al", 0.4309, 0.0054, 0.6875], ["Al", 0.2699, 0.5709, 0.4966], ["O", 0.1341, 0.1187, 0.4573], ["O", 0.4699, 0.78, 0.9428], ["O", 0.8743, 0.5457, 0.9179], ["O", 0.8446, 0.3914, 0.9875], ["Al", 0.947, 0.6293, 0.874], ["O", 0.6455, 0.7603, 0.626], ["O", 0.2803, 0.102, 0.5629], ["Hf", 0.1755, 0.3499, 0.5608], ["Hf", 0.4641, 0.0599, 0.5717], ["Hf", 0.1593, 0.7038, 0.7465], ["O", 0.2283, 0.7075, 0.4702], ["O", 0.3465, 0.6642, 0.5344], ["O", 0.4553, 0.0071, 0.5072]]}, "structure_after_r2scan": {"lattice_angstrom": [[10.9, 0.0, 0.0], [0.0, 10.9, 0.0], [0.0, 0.0, 31.621]], "sites_fractional": [["Ga", 0.0206, 0.0088, 0.4284], ["Ga", 0.2398, 0.2339, 0.4348], ["Ga", 0.9433, 0.4683, 0.4338], ["Ga", 0.2794, 0.771, 0.4202], ["Ga", 0.5066, 0.0131, 0.4492], ["Ga", 0.7263, 0.2337, 0.429], ["Ga", 0.5023, 0.5092, 0.432], ["Ga", 0.7238, 0.7131, 0.4209], ["P", 0.1175, 0.3776, 0.3964], ["P", 0.3798, 0.1226, 0.3928], ["P", 0.1322, 0.8794, 0.3835], ["P", 0.3854, 0.6235, 0.3835], ["P", 0.6133, 0.3726, 0.3871], ["P", 0.8769, 0.1252, 0.3895], ["P", 0.6234, 0.8809, 0.3932], ["P", 0.8763, 0.6168, 0.3842], ["Ga", 0.0005, 0.2509, 0.3468], ["Ga", 0.2576, 0.0073, 0.3447], ["Ga", 0.0031, 0.752, 0.344], ["Ga", 0.2466, 0.4978, 0.3466], ["Ga", 0.4932, 0.2455, 0.3455], ["Ga", 0.7524, 0.9972, 0.347], ["Ga", 0.5077, 0.7571, 0.3445], ["Ga", 0.7425, 0.4936, 0.3436], ["P", 0.125, 0.125, 0.3016], ["P", 0.375, 0.375, 0.3016], ["P", 0.125, 0.625, 0.3016], ["P", 0.375, 0.875, 0.3016], ["P", 0.625, 0.125, 0.3016], ["P", 0.875, 0.375, 0.3016], ["P", 0.625, 0.625, 0.3016], ["P", 0.875, 0.875, 0.3016], ["Ga", 0.0, 0.0, 0.2585], ["Ga", 0.25, 0.25, 0.2585], ["Ga", 0.0, 0.5, 0.2585], ["Ga", 0.25, 0.75, 0.2585], ["Ga", 0.5, 0.0, 0.2585], ["Ga", 0.75, 0.25, 0.2585], ["Ga", 0.5, 0.5, 0.2585], ["Ga", 0.75, 0.75, 0.2585], ["P", 0.125, 0.375, 0.2154], ["P", 0.375, 0.125, 0.2154], ["P", 0.125, 0.875, 0.2154], ["P", 0.375, 0.625, 0.2154], ["P", 0.625, 0.375, 0.2154], ["P", 0.875, 0.125, 0.2154], ["P", 0.625, 0.875, 0.2154], ["P", 0.875, 0.625, 0.2154], ["Ga", 0.0, 0.25, 0.1724], ["Ga", 0.25, 0.0, 0.1724], ["Ga", 0.0, 0.75, 0.1724], ["Ga", 0.25, 0.5, 0.1724], ["Ga", 0.5, 0.25, 0.1724], ["Ga", 0.75, 0.0, 0.1724], ["Ga", 0.5, 0.75, 0.1724], ["Ga", 0.75, 0.5, 0.1724], ["P", 0.125, 0.125, 0.1293], ["P", 0.375, 0.375, 0.1293], ["P", 0.125, 0.625, 0.1293], ["P", 0.375, 0.875, 0.1293], ["P", 0.625, 0.125, 0.1293], ["P", 0.875, 0.375, 0.1293], ["P", 0.625, 0.625, 0.1293], ["P", 0.875, 0.875, 0.1293], ["Ga", 0.9928, 0.0042, 0.0847], ["Ga", 0.248, 0.2544, 0.0854], ["Ga", 0.0098, 0.4945, 0.0854], ["Ga", 0.2476, 0.7485, 0.0845], ["Ga", 0.5024, 0.9939, 0.0865], ["Ga", 0.7502, 0.2515, 0.0857], ["Ga", 0.4964, 0.5028, 0.088], ["Ga", 0.7474, 0.7555, 0.0869], ["P", 0.1413, 0.3854, 0.0369], ["P", 0.3723, 0.1175, 0.0466], ["P", 0.1127, 0.8687, 0.0406], ["P", 0.3904, 0.6327, 0.0396], ["P", 0.6108, 0.3726, 0.0463], ["P", 0.8762, 0.1368, 0.0395], ["P", 0.63, 0.8811, 0.0387], ["P", 0.8735, 0.6218, 0.0488], ["Ga", 0.0157, 0.254, 0.9955], ["Ga", 0.2271, 0.0189, 0.0057], ["Ga", 0.9544, 0.7654, 0.0037], ["Ga", 0.3241, 0.4755, 0.9956], ["Ga", 0.4999, 0.2344, 0.0036], ["Ga", 0.7276, 0.0369, 0.9971], ["Ga", 0.5387, 0.7303, 0.9947], ["Ga", 0.7398, 0.5018, 0.0097], ["O", 0.943, 0.0075, 0.7244], ["O", 0.1643, 0.8848, 0.6189], ["Al", 0.8433, 0.6099, 0.7718], ["Al", 0.2691, 0.4561, 0.6847], ["Al", 0.4855, 0.7662, 0.6134], ["O", 0.6248, 0.0045, 0.6019], ["O", 0.21, 0.2699, 0.6142], ["Al", 0.7239, 0.9293, 0.6388], ["O", 0.768, 0.9988, 0.9428], ["Al", 0.0186, 0.5169, 0.6385], ["O", 0.5346, 0.8769, 0.8283], ["O", 0.8618, 0.5369, 0.8309], ["O", 0.7587, 0.0758, 0.6696], ["Al", 0.4344, 0.3395, 0.5126], ["O", 0.5031, 0.0222, 0.9003], ["O", 0.7394, 0.1587, 0.7504], ["O", 0.3928, 0.4326, 0.6511], ["O", 0.664, 0.6245, 0.9743], ["Al", 0.6029, 0.2003, 0.7262], ["O", 0.126, 0.0917, 0.6801], ["Al", 0.7624, 0.6685, 0.9283], ["O", 0.844, 0.7531, 0.8848], ["Al", 0.4467, 0.9927, 0.8468], ["O", 0.5117, 0.2238, 0.549], ["Al", 0.3904, 0.3716, 0.9212], ["Hf", 0.6722, 0.1274, 0.9047], ["O", 0.5449, 0.7671, 0.749], ["O", 0.0142, 0.3183, 0.9403], ["O", 0.2484, 0.3958, 0.8969], ["O", 0.6082, 0.4503, 0.8245], ["O", 0.885, 0.9152, 0.6303], ["O", 0.7272, 0.8645, 0.6938], ["Hf", 0.7872, 0.4333, 0.7011], ["O", 0.1083, 0.1133, 0.979], ["O", 0.391, 0.1178, 0.819], ["O", 0.074, 0.6692, 0.6351], ["O", 0.7755, 0.4808, 0.5446], ["Al", 0.3849, 0.5702, 0.5793], ["O", 0.4323, 0.8596, 0.5708], ["Al", 0.3973, 0.9168, 0.9218], ["Hf", 0.6793, 0.3033, 0.5544], ["O", 0.752, 0.6049, 0.7252], ["O", 0.194, 0.9339, 0.507], ["Al", 0.2165, 0.7404, 0.6532], ["O", 0.639, 0.164, 0.8387], ["O", 0.3746, 0.3193, 0.9749], ["Al", 0.5471, 0.4123, 0.6533], ["O", 0.6254, 0.1321, 0.4572], ["O", 0.3842, 0.0559, 0.6378], ["Hf", 0.323, 0.1933, 0.7659], ["O", 0.3028, 0.2418, 0.4928], ["O", 0.9854, 0.6732, 0.7591], ["Hf", 0.7901, 0.1024, 0.8108], ["Hf", 0.2057, 0.0849, 0.6212], ["Al", 0.9542, 0.1164, 0.5589], ["O", 0.7224, 0.6904, 0.8032], ["O", 0.2512, 0.6154, 0.6976], ["O", 0.921, 0.281, 0.6945], ["O", 0.3839, 0.4638, 0.4722], ["O", 0.3472, 0.423, 0.5552], ["Al", 0.7346, 0.4845, 0.4876], ["O", 0.4157, 0.5236, 0.9427], ["O", 0.2494, 0.6259, 0.7958], ["O", 0.3508, 0.6365, 0.8679], ["O", 0.8141, 0.3662, 0.4555], ["O", 0.0938, 0.6582, 0.8622], ["Al", 0.1325, 0.0393, 0.9267], ["O", 0.0464, 0.4008, 0.8596], ["O", 0.4651, 0.8324, 0.6672], ["Al", 0.6328, 0.8239, 0.7908], ["O", 0.336, 0.6766, 0.6191], ["O", 0.8799, 0.439, 0.7574], ["Hf", 0.1271, 0.9894, 0.734], ["Al", 0.6881, 0.577, 0.8408], ["O", 0.1032, 0.4385, 0.6777], ["Al", 0.8709, 0.9083, 0.9082], ["Al", 0.9462, 0.3936, 0.8126], ["Hf", 0.9341, 0.1089, 0.6683], ["O", 0.9028, 0.2408, 0.8127], ["O", 0.8912, 0.5653, 0.4806], ["O", 0.159, 0.1524, 0.8911], ["Al", 0.2062, 0.1041, 0.5104], ["O", 0.1312, 0.4868, 0.5124], ["O", 0.8174, 0.1937, 0.5513], ["Hf", 0.7141, 0.5843, 0.6048], ["O", 0.7693, 0.2766, 0.909], ["Al", 0.115, 0.3001, 0.897], ["Hf", 0.9999, 0.8185, 0.5985], ["Hf", 0.2144, 0.4766, 0.8355], ["Hf", 0.232, 0.7619, 0.8405], ["O", 0.1727, 0.8543, 0.7856], ["Al", 0.7425, 0.0037, 0.7236], ["O", 0.6314, 0.3276, 0.6924], ["O", 0.6278, 0.6287, 0.891], ["O", 0.872, 0.6695, 0.5838], ["O", 0.323, 0.0398, 0.7278], ["O", 0.0092, 0.1261, 0.6105], ["Hf", 0.0735, 0.3246, 0.7322], ["O", 0.1702, 0.8326, 0.7008], ["O", 0.2738, 0.9697, 0.9516], ["O", 0.6457, 0.5956, 0.4554], ["O", 0.8588, 0.5038, 0.6479], ["O", 0.3215, 0.8984, 0.8717], ["O", 0.5628, 0.0511, 0.7111], ["Hf", 0.9697, 0.5698, 0.5382], ["O", 0.8047, 0.0169, 0.8687], ["O", 0.0266, 0.9289, 0.9156], ["Al", 0.0418, 0.8715, 0.5078], ["O", 0.0409, 0.4548, 0.5864], ["O", 0.0947, 0.4265, 0.7849], ["Hf", 0.6187, 0.7234, 0.6972], ["O", 0.4023, 0.8564, 0.4497], ["O", 0.3319, 0.355, 0.8145], ["O", 0.9769, 0.9573, 0.5497], ["O", 0.0807, 0.1963, 0.5335], ["O", 0.5983, 0.3891, 0.5018], ["O", 0.624, 0.5517, 0.664], ["O", 0.6408, 0.3894, 0.6078], ["O", 0.4977, 0.2941, 0.8922], ["O", 0.9567, 0.8945, 0.4632], ["Hf", 0.3485, 0.8347, 0.5116], ["O", 0.2611, 0.3378, 0.7241], ["Hf", 0.5119, 0.3017, 0.8285], ["Al", 0.8648, 0.3818, 0.9327], ["O", 0.7404, 0.9409, 0.7771], ["O", 0.0505, 0.7341, 0.5371], ["Al", 0.4666, 0.6403, 0.9067], ["O", 0.4977, 0.2612, 0.7616], ["O", 0.6092, 0.1444, 0.9728], ["O", 0.8533, 0.7824, 0.9604], ["O", 0.5385, 0.6153, 0.584], ["O", 0.1338, 0.1665, 0.7625], ["Al", 0.4333, 0.9862, 0.6872], ["Al", 0.2653, 0.5642, 0.4948], ["O", 0.137, 0.111, 0.4558], ["O", 0.4654, 0.7766, 0.9414], ["O", 0.8672, 0.5406, 0.9163], ["O", 0.8395, 0.3887, 0.9868], ["Al", 0.9401, 0.6236, 0.8726], ["O", 0.6581, 0.7648, 0.6254], ["O", 0.2823, 0.087, 0.5611], ["Hf", 0.1719, 0.341, 0.5609], ["Hf", 0.4735, 0.0456, 0.5729], ["Hf", 0.1554, 0.6973, 0.7465], ["O", 0.2247, 0.7006, 0.4688], ["O", 0.3438, 0.6536, 0.533], ["O", 0.4623, 0.9923, 0.5073]]}, "definitions": "The barrier for holes is the channel's valence edge less the insulator's, and that for electrons is the insulator's conduction edge less the channel's. By our own rule, the glass's valence edge passes over one filled level for every 20 anions, which in oxides usually puts it 0.2 to 0.7 eV under the highest, and with nitrogen can put it further. Its conduction edge passes over up to as many empty levels that are spread over fewer than ten atoms.", "run_times": ["r²SCAN and HSE06 on the channel's crystal in our DFT code (8 atoms): 15 s on 16 vCPUs (AMD EPYC).", "melt, quench and vibrations of the glass with PET-MAD, 6 runs (108 atoms): 1,012 to 2,528 s each on 4 vCPUs (AMD EPYC, Intel Xeon).", "r²SCAN relaxation of the glass in our DFT code, 6 runs (108 atoms): 90 to 277 s each on 16 vCPUs (AMD EPYC, Intel Xeon).", "levels of the glass in our DFT code, once with HSE06 and twice with dielectric-dependent PBE0, 6 runs (108 atoms): 257 to 540 s each on 16 vCPUs (AMD EPYC, Intel Xeon).", "melt and quench of the insulator on the channel with PET-MAD, 10 runs (235 atoms): 700 to 1,082 s each on 16 vCPUs (AMD EPYC, Intel Xeon).", "r²SCAN relaxation of the stack in our DFT code, 10 runs (235 atoms): 134 to 686 s each on 16 vCPUs (AMD EPYC, Intel Xeon)."]}